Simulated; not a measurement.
{"formula": "FeAs4", "space_group": "C2/m", "property": "relaxed structure and formation energy", "method": {"name": "r²SCAN", "program": "dft", "known_error": "On compounds other than oxides and halides in our tests, it missed measured formation enthalpies by 0.06 eV per atom and volumes by 1.6% on average. Its competing phases and elements may have used one too. Put on one zero, their energies agreed within 0.13 meV per atom in nine of ten, but about one magnetic run in fifty ended in another state."}, "notes": ["A learned potential took the relaxation's first steps, and DFT finished it. No distortion of lower symmetry was looked for, except any that an order of spins or orbitals brings, so the crystal may be unstable against one.", "The hull is built from a list of measured and predicted phases of these elements, in the same method. Most of those were relaxed by a learned potential and then loosely by DFT, which in a few left the potential's cell as it was.", "In our tests the cohesive energies of 22 transition metals missed by 0.4 eV per atom on average, and a compound carries its elements' errors in proportion.", "A label such as As1 counts that element's sites, in the structure's order.", "r²SCAN puts the magnetic metals Cr, Fe and Co too low in energy beside many of their compounds, so one that has been made can seem unstable, most of all where that element is among its competing phases. In our tests, the formation energies of CoSb, Co₂P, Zr₂Co, HfCo₂, FeGe, FeSi and Cr₃Si lay about 0.1 to 0.2 eV per atom above measured ones, but those of Pt's alloys with Cr or Fe (CrPt₃, FePt, FePt₃ and Fe₃Pt) lay about as far below."], "caution": "Some of these results are doubtful; see the notes after them.", "values": {"formation_energy_eV_per_atom": -0.069, "energy_above_hull_meV_per_atom": 12, "cohesive_energy_eV_per_atom": 3.3, "band_gap_eV": 0.22, "gap_is_direct": false, "least_direct_gap_eV": 0.37, "density_g_per_cm3": 6.52, "volume_Å3_per_atom": 18.11, "magnetic_order": "none", "dimensions_of_bonding": 3, "is_polar": false, "nearest_neighbours_Å": {"Fe–As": 2.32}, "neighbours": {"Fe": "6 As (2 at 2.32 and 4 at 2.39 Å) [FeAs₆ octahedron, angles 76 to 104°]", "As1": "1 Fe at 2.32 Å and 3 As (1 at 2.45 and 2 at 2.51 Å)", "As2": "2 Fe at 2.39 Å and 2 As at 2.45 and 2.50 Å"}, "shortest_distances_of_other_pairs_Å": {"Fe–Fe": 3.75}, "lowest_mixture_of_other_formulas": [{"formula": "FeAs2", "space_group": "Pnnm", "share_of_atoms": 0.6, "formation_energy_eV_per_atom": -0.134, "structure_is_from": "the Materials Project"}, {"formula": "As", "share_of_atoms": 0.4}], "energy_above_that_mixture_meV_per_atom": 12}, "structure": {"cell": {"a": 10.292, "b": 3.753, "c": 4.955, "beta": 108.92}, "sites": [["Fe", "2a", 0, 0, 0], ["As", "4i", 0.2209, 0, 0.323], ["As", "4i", 0.4419, 0, 0.2364]], "relaxed_in": "r²SCAN", "before_relaxation": {"source": "a calculated one, made by putting other elements into a structure from the Materials Project or the Crystallography Open Database and relaxing it with the learned potential PET-OMat", "space_group": "C2/m", "cell": {"a": 10.38, "b": 3.756, "c": 5.023, "beta": 109.11}, "sites": [["Fe", "2a", 0, 0, 0], ["As", "4i", 0.219, 0, 0.3212], ["As", "4i", 0.444, 0, 0.2365]]}}, "notes_on_the_results": {"notes": ["With a gap as narrow as this crystal's, r²SCAN can put the wrong valley lowest, as it does in Ge.", "Through its 6 As, Fe shares edges with 2 Fe.", "The formation energy is relative to ferromagnetic bcc Fe and black As (not its usual form).", "Another structure of this formula, one built by analogy with a form of FeP₄, in space group C2/c, lies 5 meV per atom above the crystal, which counts as a tie, and has nearly the same volume.", "No moments survive from a start with parallel spins.", "The band gap is indirect, from a point near k = (0.91, 0, −0.11) to the zone-boundary point k = (0, 0, 0.5). The least direct gap lies at the zone-boundary point k = (0, 0, 0.5). Here k is in the reciprocal axes of the conventional cell.", "In r²SCAN, a gap as narrow as this crystal's is often half the real one, or less."]}, "run_times": {"relaxation_and_ground_state": ["r²SCAN single point, 3 runs (5 atoms): from 9 s (100 k-points, spin-polarised) to 13 s (480 k-points) on 4 vCPUs (AMD EPYC), summing to 34 s.", "r²SCAN relaxation (5 atoms, 243 k-points, 6 steps): 16 s on 4 vCPUs (AMD EPYC).", "r²SCAN single point with band energies, 5 runs (5 atoms, 240 k-points): from 8 s (bands at 59 k-points) to 20 s (bands at 401 k-points) on 4 vCPUs (AMD EPYC), summing to 56 s.", "Together these used 7.1 vCPU-minutes."]}}